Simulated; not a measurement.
{"series": "Binding of SO₄²⁻, to give Sn(II) with n × sulfate, at a net charge of +2 − 2n", "what_changes": "the number of ligands, n", "about": "These values are gathered from the members' own records, and the series may have further members that aren't given here. A pair of members is compared in the methods that have both. The methods disagree on it if two put it in opposite orders, each by more than any stated margin, and it's otherwise too close to tell if one is within that margin. Signs are counted likewise. A percentage is null where the mean size is within the margin. Agreement between methods doesn't show that they're right.", "quantities": [{"quantity": "log₁₀ K of binding, with 12 outer waters", "methods_and_checks": ["Single points in def2-TZVPD and SMD water, with any CCSD(T) in a local approximation (DLPNO) and near its basis limit, on B3LYP-D4's structures and vibrations of the lowest forms that a learned potential proposed, at 25 °C. Any CCSD(T) has ωB97M-V's outer waters. All methods share their arrangements, which scatter by about 6 kJ/mol a solute, so small differences between members may be chance. Against 553 binding constants that were measured, or follow from measured constants, ωB97M-V's values with 12 outer waters were 2.5 powers of ten off on average (50% of their mean size), with a mean error of +1.8. The other methods' average misses were: PBE0-D3(BJ) 3.3, r²SCAN-D4 2.9, CCSD(T) 2.5 (on 131). Between like-charged cases that differ only in the ion or the ligand, the 2741 changes were off by 67% of their measured mean size, and 92% of the 1754 of a power of ten or more had the right sign. Within one oxidation state, the 2708 changes were off by 67% of their measured mean size, and 92% of the 1736 of a power of ten or more had the right sign. The check of ωB97M-V, whose marks were 2 powers of ten, 50% and 85%, was missed."], "members": [{"member": "n = 1", "note": "[Sn(H₂O)₅]²⁺ + SO₄²⁻ ⇌ [Sn(SO₄)(H₂O)₃] + 2 H₂O.", "ωB97M-V": 3.6, "PBE0-D3(BJ)": 6.0, "r²SCAN-D4": 4.3, "CCSD(T)": 5.9}, {"member": "n = 2", "note": "[Sn(SO₄)(H₂O)₃] + SO₄²⁻ ⇌ [Sn(SO₄)₂(H₂O)₂]²⁻ + H₂O.", "ωB97M-V": 0.3, "PBE0-D3(BJ)": -0.4, "r²SCAN-D4": -0.4}], "agreement": {"margin": 0.5, "all methods": {"on_each_member's_sign": {"agree": 1, "disagree": 0, "too_close_to_tell": 1}, "on_each_pair's_order": {"agree": 1, "disagree": 0}}, "PBE0-D3(BJ) against ωB97M-V": {"on_each_member's_sign": {"agree": 1, "disagree": 0, "too_close_to_tell": 1}, "on_each_pair's_order": {"agree": 1, "disagree": 0}, "mean_difference": 0.85, "mean_absolute_difference_as_percent_of_the_mean_size": 79.5, "mean_absolute_difference_in_changes_between_members_as_percent_of_their_mean_size": 93.9}, "r²SCAN-D4 against ωB97M-V": {"on_each_member's_sign": {"agree": 1, "disagree": 0, "too_close_to_tell": 1}, "on_each_pair's_order": {"agree": 1, "disagree": 0}, "mean_difference": 0.0, "mean_absolute_difference_as_percent_of_the_mean_size": 35.9, "mean_absolute_difference_in_changes_between_members_as_percent_of_their_mean_size": 42.4}}}, {"quantity": "log₁₀ K of binding, with no outer waters", "methods_and_checks": ["Single points in def2-TZVPD and SMD water, with any CCSD(T) in a local approximation (DLPNO) and near its basis limit, on B3LYP-D4's structures and vibrations of the lowest forms that a learned potential proposed, at 25 °C. Each species' form was chosen by ωB97M-V, allowing for outer waters, and so needn't be its lowest without them, or in another method. Against 553 binding constants that were measured, or follow from measured constants, ωB97M-V's values with no outer waters were 9.3 powers of ten off on average (185% of their mean size), with a mean error of +9.3. The other methods' average misses were: PBE0-D3(BJ) 10.0, r²SCAN-D4 10.1, LC-ωPBE-D3(BJ) 10.4, CCSD(T) 9.1 (on 188). Between like-charged cases that differ only in the ion or the ligand, the 2741 changes were off by 121% of their measured mean size, and 93% of the 1754 of a power of ten or more had the right sign. Within one oxidation state, the 2708 changes were off by 120% of their measured mean size, and 93% of the 1736 of a power of ten or more had the right sign. The check of ωB97M-V, whose marks were 2 powers of ten, 50% and 85%, was missed."], "members": [{"member": "n = 1", "note": "[Sn(H₂O)₅]²⁺ + SO₄²⁻ ⇌ [Sn(SO₄)(H₂O)₃] + 2 H₂O.", "ωB97M-V": 14.4, "PBE0-D3(BJ)": 15.6, "r²SCAN-D4": 15.6, "LC-ωPBE-D3(BJ)": 15.5, "CCSD(T)": 16.7}, {"member": "n = 2", "note": "[Sn(SO₄)(H₂O)₃] + SO₄²⁻ ⇌ [Sn(SO₄)₂]²⁻ + 3 H₂O.", "ωB97M-V": 9.9, "PBE0-D3(BJ)": 9.1, "r²SCAN-D4": 9.4, "LC-ωPBE-D3(BJ)": 10.1, "CCSD(T)": 12.6}], "agreement": {"margin": 0.5, "all methods": {"on_each_member's_sign": {"agree": 2, "disagree": 0}, "on_each_pair's_order": {"agree": 1, "disagree": 0}}, "PBE0-D3(BJ) against ωB97M-V": {"on_each_member's_sign": {"agree": 2, "disagree": 0}, "on_each_pair's_order": {"agree": 1, "disagree": 0}, "mean_difference": 0.2, "mean_absolute_difference_as_percent_of_the_mean_size": 8.2, "mean_absolute_difference_in_changes_between_members_as_percent_of_their_mean_size": 44.4}, "r²SCAN-D4 against ωB97M-V": {"on_each_member's_sign": {"agree": 2, "disagree": 0}, "on_each_pair's_order": {"agree": 1, "disagree": 0}, "mean_difference": 0.35, "mean_absolute_difference_as_percent_of_the_mean_size": 7.0, "mean_absolute_difference_in_changes_between_members_as_percent_of_their_mean_size": 37.8}, "LC-ωPBE-D3(BJ) against ωB97M-V": {"on_each_member's_sign": {"agree": 2, "disagree": 0}, "on_each_pair's_order": {"agree": 1, "disagree": 0}, "mean_difference": 0.65, "mean_absolute_difference_as_percent_of_the_mean_size": 5.3, "mean_absolute_difference_in_changes_between_members_as_percent_of_their_mean_size": 20.0}, "CCSD(T) against ωB97M-V": {"on_each_member's_sign": {"agree": 2, "disagree": 0}, "on_each_pair's_order": {"agree": 1, "disagree": 0}, "mean_difference": 2.5, "mean_absolute_difference_as_percent_of_the_mean_size": 20.6, "mean_absolute_difference_in_changes_between_members_as_percent_of_their_mean_size": 8.9}}}, {"quantity": "the product's shortest bond from the centre to that ligand, in Å", "methods_and_checks": ["B3LYP-D4 in C-PCM water, with no outer waters. Each species' form was chosen by ωB97M-V, allowing for outer waters, and so needn't be its lowest without them, or in another method."], "members": [{"member": "n = 1", "note": "In [Sn(SO₄)(H₂O)₃].", "B3LYP-D4": 2.179}, {"member": "n = 2", "note": "In [Sn(SO₄)₂]²⁻.", "B3LYP-D4": 2.242}]}]}